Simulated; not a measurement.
{"formula": "Tl2SeBr2Cl4", "space_group": "I4/m", "property": "band gap under pressure", "method": {"name": "r²SCAN+rVV10, from cells of slightly less and more volume with the shape and atoms relaxed, at 0 K", "program": "dft", "known_error": "In our tests of r²SCAN on nine mostly stiff crystals without moments, the gap's dE/d ln V was on average 1.0 eV from the measured one and its dE/dP 7 meV per GPa, though a soft crystal's error per GPa can be many times that."}, "notes": ["The slopes leave out spin–orbit coupling, which can change them.", "The remaining notes are on the crystal's structure and ground state.", "Without spin–orbit coupling, the gap in r²SCAN+rVV10 of a halide of Tl or Pb is typically about 10% too narrow."], "structure": {"cell": {"a": 6.977, "c": 10.156}, "sites": [["Tl", "4d", 0, 0.5, 0.25], ["Se", "2a", 0, 0, 0], ["Br", "4e", 0, 0, 0.2533], ["Cl", "8h", 0.2245, 0.2624, 0]], "relaxed_in": "r²SCAN+rVV10", "starting_structure": "a calculated one, made by putting other elements into a structure from the Materials Project or the Crystallography Open Database and relaxing it with the learned potential PET-OMat"}, "values": {"gap_slope_with_pressure_meV_per_GPa": -127, "gap_slope_with_log_volume_eV": 2.86, "least_direct_gap_slope_with_log_volume_eV": 2.49, "hydrostatic_bulk_modulus_GPa": 22.4}, "ground_state": {"method": "r²SCAN+rVV10", "program": "dft", "energy_above_hull_meV_per_atom": 2, "band_gap_eV": 2.14, "band_gap_with_spin_orbit_eV": 2.12, "magnetic_order": "none"}, "notes_on_the_results": {"notes": ["With 2% less and more volume (steps of 0.02 in ln V), and the shape and atoms relaxed, the pressure changes by +0.48 and −0.42 GPa, which is a bulk modulus of 22.4 GPa. Each 1% of volume changes a by 0.30% and c by 0.39%.", "The r²SCAN+rVV10 gap changes by −59 meV when squeezed and by +56 meV when stretched, so dE/d ln V is 2.86 eV and dE/dP is −127.4 meV per GPa.", "The least direct gap changes by −51 meV when squeezed and by +48 meV when stretched, so its dE/d ln V is 2.49 eV and its dE/dP is −110.9 meV per GPa."]}, "run_times": {"this_property": ["r²SCAN+rVV10 relaxation in a fixed cell, 7 runs (9 atoms, 200 k-points): from 5 s to 12 s (both of those: 3 steps) on 16 vCPUs, summing to 55 s.", "r²SCAN+rVV10 single point with band energies, 3 runs (9 atoms, 4×4×4 k-mesh): from 16 s (bands at 16 k-points) to 17 s (bands at 41 k-points) on 4 vCPUs (Intel Xeon), summing to 50 s.", "Together these used 18 vCPU-minutes."]}}